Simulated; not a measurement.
{"formula": "ZnGe(PO4)2", "space_group": "C2/m", "property": "effective masses", "method": {"name": "r²SCAN without spin–orbit coupling or phonons, as the bare bands' conductivity masses, averaged over each edge's carriers at 300 K", "program": "The DFT code and BoltzTraP2 26.3.1", "known_error": "In our tests against HSE06 with spin–orbit coupling, r²SCAN's mean masses were 8% off for the electrons of 12 semiconductors and 13% off for the holes of nine, which were mostly too light."}, "notes": ["A carrier's mass is the harmonic mean over directions.", "The distance to the next band is the least at one k-point, among the states within 0.1 eV of the edge.", "Coordinates of k are in the reciprocal axes of the conventional cell.", "The remaining notes are on the crystal's structure and ground state.", "The gap in r²SCAN is typically 20 to 30% too narrow, by our tests."], "values": {"electron_mass_mₑ": 0.45, "electron_masses_by_direction_mₑ": {"along b": 0.41, "at 5° from [101]": 0.45, "at 5° from [10−1]": 0.51}, "electron_density_of_states_mass_mₑ": 0.45, "effective_density_of_conduction_states_at_300_K_per_cm3": 7.5e+18, "conduction_bottom_at": "Γ", "distance_to_the_next_conduction_band_eV": 3.19, "hole_mass_mₑ": 1.7, "hole_masses_by_direction_mₑ": {"along b": 1.1, "at 12° from [101]": 1.6, "at 2° from [10−1]": 3.6}, "hole_density_of_states_mass_mₑ": 1.8, "effective_density_of_valence_states_at_300_K_per_cm3": 6.1e+19, "valence_top_at": "zone-boundary point k = (1, 0, 0)", "distance_to_the_next_valence_band_eV": 0.55}, "structure": {"cell": {"a": 7.712, "b": 5.146, "c": 6.493, "beta": 93.41}, "sites": [["Zn", "2a", 0, 0, 0], ["Ge", "2c", 0, 0, 0.5], ["P", "4i", 0.3428, 0, 0.2716], ["O", "4i", 0.2322, 0, 0.4594], ["O", "4i", 0.2429, 0, 0.0668], ["O", "8j", 0.0374, 0.2541, 0.7135]], "relaxed_in": "r²SCAN", "starting_structure": "a calculated one, made by putting other elements into a structure from the Materials Project or the Crystallography Open Database and relaxing it with the learned potential PET-OMat"}, "ground_state": {"method": "r²SCAN", "program": "dft", "energy_above_hull_meV_per_atom": 23, "magnetic_order": "none"}, "run_times": {"this_property": ["r²SCAN single point with band energies (12 atoms, 75 k-points, bands at 115 k-points): 19 s on 4 vCPUs (AMD EPYC).", "r²SCAN single point with band energies, 4 runs (12 atoms, 75 k-points): from 7 s (bands at 291 k-points) to 9 s (bands at 257 k-points) on 16 vCPUs (AMD EPYC), summing to 31 s.", "BoltzTraP2, band interpolation and Boltzmann transport (12 atoms, 2 bands, 623 irreducible k-points): 6 s on 4 vCPUs (AMD EPYC).", "Together these used 9.9 vCPU-minutes."]}}